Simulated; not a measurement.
{"formula": "La3InSe6", "space_group": "Cmc2_1", "property": "dielectric response", "method": {"name": "r²SCAN perturbation theory for the field, and r²SCAN+rVV10 finite displacements for the vibrations, at 0 K", "program": "dft", "known_error": "In our tests against measurements, in r²SCAN, electronic permittivities of main-group and closed-shell compounds were typically 4% too high (65 crystals), and static ones under 20 were 4% off (85, mostly measured at room temperature)."}, "notes": ["The indices and the reflectance, at normal incidence, hold well below the gap and above the vibrations, and the polarisability is by Clausius and Mossotti's relation. A single permittivity is a mean over directions, and the single index and the reflectance follow from the mean electronic permittivity. The principal indices are listed lowest first, and the birefringence is their spread.", "Tensors have x along a and y in the plane of a and b, and a Born tensor is that of the atom at its site's listed position, with a row for each direction of the field. An element's sites are numbered in the structure's order.", "The listed frequencies are harmonic, at Γ and transverse, with each degenerate set given once. Stability away from Γ wasn't calculated.", "The static permittivity is for a cell that keeps its shape, so it leaves out any part from a piezoelectric strain.", "The remaining notes are on the crystal's structure and ground state.", "The gap in r²SCAN+rVV10 is typically 20 to 30% too narrow, by our tests."], "caution": "The crystal's structure or ground state is in some doubt; see the notes after the results.", "values": {"static_permittivity": 13.6, "electronic_permittivity": 6.69, "ionic_permittivity": 6.86, "refractive_index": 2.59, "principal_refractive_indices": [2.545, 2.578, 2.638], "birefringence": 0.093, "reflectance_below_the_gap": 0.196, "electronic_polarisability_Å3_per_formula_unit": 46.9, "static_permittivity_tensor": [[13.9, 0, 0], [0, 13.1, 0], [0, 0, 13.7]], "electronic_permittivity_tensor": [[6.64, 0, 0], [0, 6.48, 0], [0, 0, 6.96]], "born_charges_e": [{"site": "La1", "mean": 3.88, "tensor": [[3.86, 0, 0], [0, 3.95, -0.36], [0, -0.06, 3.84]]}, {"site": "La2", "mean": 4.08, "tensor": [[4.34, 0.4, 0.33], [0.13, 3.91, -0.05], [0.02, -0.12, 4.0]]}, {"site": "In", "mean": 2.73, "tensor": [[2.41, 0, 0], [0, 2.48, -0.19], [0, -0.02, 3.31]]}, {"site": "Se1", "mean": -2.4, "tensor": [[-2.11, 0, 0], [0, -2.25, -0.02], [0, 0.19, -2.83]]}, {"site": "Se2", "mean": -2.42, "tensor": [[-2.48, 0, 0], [0, -2.5, 0.41], [0, 0.48, -2.27]]}, {"site": "Se3", "mean": -2.63, "tensor": [[-2.88, -0.07, -0.49], [0.01, -2.14, -0.12], [-0.26, -0.11, -2.85]]}, {"site": "Se4", "mean": -2.36, "tensor": [[-2.29, 0.4, 0.17], [0.46, -2.6, -0.34], [0.4, -0.31, -2.17]]}], "infrared_active_frequencies_cm-1": [56, 56, 59, 60, 60, 69, 70, 75, 75, 78, 86, 96, 104, 104, 105, 107, 117, 117, 131, 132, 133, 134, 135, 136, 138, 140, 145, 147, 148, 151, 153, 157, 158, 165, 172, 182, 184, 189, 190, 194, 199, 202, 221, 225], "permittivity_that_each_adds": [0.02, 0.0, 0.01, 0.01, 0.0, 0.09, 0.04, 0.01, 0.18, 0.1, 0.05, 0.04, 0.01, 0.0, 0.11, 0.09, 0.12, 0.06, 0.78, 0.69, 0.0, 0.02, 0.07, 0.11, 0.01, 0.72, 0.55, 0.16, 0.04, 0.12, 0.36, 0.69, 0.66, 0.1, 0.09, 0.02, 0.02, 0.12, 0.08, 0.03, 0.1, 0.22, 0.13, 0.0], "other_optical_frequencies_cm-1": [48, 62, 65, 83, 99, 106, 119, 128, 133, 141, 150, 185, 205], "highest_polar_longitudinal_frequency_cm-1": 238}, "structure": {"cell": {"a": 11.665, "b": 14.487, "c": 7.104}, "sites": [["La", "4a", 0, 0.0991, 0], ["La", "8b", 0.1852, 0.4011, 0.0869], ["In", "4a", 0, 0.3006, 0.6232], ["Se", "4a", 0, 0.2793, 0.2651], ["Se", "4a", 0, 0.4656, 0.7785], ["Se", "8b", 0.1617, 0.0293, 0.2925], ["Se", "8b", 0.1713, 0.2331, 0.8114]], "relaxed_in": "r²SCAN+rVV10", "starting_structure": "a calculated one from the Open Quantum Materials Database"}, "ground_state": {"method": "r²SCAN+rVV10", "program": "dft", "energy_above_hull_meV_per_atom": 29, "magnetic_order": "none"}, "notes_on_the_results": {"notes": ["Of the 6.86 that the ions add to the mean permittivity, 0.78 comes from the vibration at 131 cm⁻¹ (kinetic energy 77% Se and 22% La), 0.72 from that at 140 cm⁻¹ (71% Se and 29% La) and 0.69 from that at 132 cm⁻¹ (73% Se and 22% La). The lowest vibration that adds 0.1 or more is at 75 cm⁻¹ (48% La and 44% Se), and adds 0.18. The polar vibrations' mean frequency, weighted by what each adds and taken over inverse squares, is 132 cm⁻¹.", "The lowest optical vibration's kinetic energy is 46% In, 39% Se and 15% La, and the highest one's 56% Se and 43% In.", "The remaining notes are on the crystal's structure and ground state.", "The crystal lies 29 meV per atom above another structure of this formula, one built by analogy with a form of Pr₃InSe₆, in space group Pnnm."]}, "run_times": {"this_property": ["r²SCAN+rVV10 finite-difference Γ-point phonons with their ground state (20 atoms, 32 k-points): 7.8 min on 16 vCPUs (Intel Xeon).", "r²SCAN DFPT permittivity and Born charges with their ground state (20 atoms, 32 k-points, further k-points of its own for the field's response): 53 s on 16 vCPUs (Intel Xeon).", "Together these used 2.3 vCPU-hours."]}}